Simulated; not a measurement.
{"formula": "K4Ru2H7P4O18", "space_group": "P2_1/c", "property": "refractive index and optical absorption", "method": {"name": "r²SCAN by independent particles, moved to HSE06's gap, without excitons, local fields, phonons or spin–orbit coupling", "program": "dft", "known_error": "We have no test on magnets, and in our tests on 54 other crystals with direct gaps over 1.2 eV, it missed the refractive index measured below the gap by 3% on average."}, "notes": ["The onsets share the error of HSE06's gap. In our one test on a magnet of a 4d or 5d metal HSE06's gap was about 2 eV wider than the measured one, and in 44 magnetic insulators of 3d metals it missed by 0.7 eV on average.", "The remaining notes are on the crystal's structure and ground state.", "r²SCAN can choose the wrong magnetic order, or give one to a crystal that really has none."], "caution": "Some of these results are doubtful; see the notes after them.", "values": {"refractive_index_at_long_wavelengths": 1.75, "electronic_permittivity": 3.06, "refractive_index_at_589_nm": 1.1, "refractive_index_at_589_nm_by_polarisation": {"perpendicular to the ab plane": 0.0, "along b": 1.6, "along a": 1.69}, "birefringence_at_long_wavelengths": 0.233, "birefringence_at_589_nm": 1.691, "abbe_number": null, "onset_of_direct_absorption_at_1_per_μm_eV": 1.96, "onset_above_band_gap_eV": 0.0, "onset_of_direct_absorption_at_10_per_μm_eV": 1.96, "direct_absorption_at_589_nm_per_μm": 0, "efficiency_of_an_ideal_solar_cell_0.5_μm_thick_by_direct_absorption_percent": 3.8}, "structure": {"cell": {"a": 9.085, "b": 9.352, "c": 13.566, "beta": 131.17}, "sites": [["K", "4e", 0.1307, 0.1212, 0.2784], ["K", "4e", 0.2884, 0.7298, 0.1548], ["Ru", "4e", 0.392, 0.0329, 0.8923], ["H", "2a", 0, 0, 0], ["H", "4e", 0.0489, 0.095, 0.6296], ["H", "4e", 0.2239, 0.1207, 0.6306], ["H", "4e", 0.4798, 0.1333, 0.5972], ["P", "4e", 0.2518, 0.135, 0.0358], ["P", "4e", 0.3256, 0.7122, 0.9289], ["O", "4e", 0.0796, 0.1134, 0.0321], ["O", "4e", 0.1667, 0.645, 0.9186], ["O", "4e", 0.1796, 0.0623, 0.6676], ["O", "4e", 0.1845, 0.1022, 0.8989], ["O", "4e", 0.2537, 0.6593, 0.3346], ["O", "4e", 0.3165, 0.2097, 0.5756], ["O", "4e", 0.3986, 0.5961, 0.8847], ["O", "4e", 0.4201, 0.0291, 0.1351], ["O", "4e", 0.5, 0.7367, 0.5698]], "relaxed_in": "r²SCAN", "starting_structure": "a calculated one from the Materials Project"}, "ground_state": {"method": "r²SCAN", "program": "dft", "energy_above_hull_meV_per_atom": 10, "magnetic_order": "ferromagnetic", "kind_of_order_is_decided_in_this_method": false}, "notes_on_the_results": {"notes": ["Every transition is moved up by 1.44 eV, which makes the least direct gap 1.96 eV, as in HSE06. That is also its band gap. The spectrum's run in the DFT code moved the transitions up by 1.05 eV, and our own script moved them from there to HSE06's direct gap, keeping their dipoles and finding the change in ε₁ by the Kramers–Kronig relation.", "The transition across r²SCAN's least direct gap, at Γ, is weak: its Kane energy 2|p|²/m is 0.02 eV, as a mean over polarisations. Several states lie at each end, and the Kane energy is summed over those at one end. The first transition at that point whose mean Kane energy is 1 eV or more lies 2.31 eV higher. But absorption is strong just above that gap, so the transition across the least direct gap doesn't describe the edge.", "Some polarisation reaches 1 per μm at 1.96 eV, but from 2.07 to 4.18 eV none does, and only at 4.59 eV do they all. The first polarisation lies perpendicular to the ab plane and the last nearly perpendicular to the ab plane, 2° apart. In between, the strongest absorption falls back to 0.00 per μm, at 2.33 eV.", "Up to 9 eV, the mean ε₂, smoothed by 0.1 eV, has 8 peaks, of which the lowest in energy and the most prominent are 2.1 at 2.0 eV, 4.0 at 4.3 eV, 2.4 at 6.1 eV and 2.9 at 6.5 eV.", "Light of 589 nm lies above the direct gap, so the index there is the real part of a complex one, which we haven't tested and which can change fast with the wavelength. The mean index doesn't rise from 656 nm to 486, where it is 2.17 and 1.69, so it has no Abbe number.", "The mean indices, the absorption, its onsets and the efficiency are from n and k averaged over the three principal polarisations, whose permittivities are the eigenvalues of the complex tensor. The electronic permittivity is the mean of those eigenvalues in the static limit, and so needn't be the mean index squared. At 589 nm the three polarisations have indices of 0.00, 1.60 and 1.69, and coefficients 4πk/λ of 17, under 0.01 and under 0.01 per μm. The onsets that are given for single polarisations are for linear ones, which needn't be these. Where the polarisations differ much, a real film or powder can be far from their mean, depending on its grains' size and orientation. For the first polarisation, ε₁ is negative, with next to no ε₂, so no transition absorbs that light and it is reflected. The index, which is the real part of a complex one, is then nearly zero. The coefficient only says how fast the light dies away inside the crystal, and counts as zero in the mean. Strong transitions at lower photon energies push at least one polarisation's ε₁ near or below zero there. Local fields and those transitions' lifetimes would move and weaken that resonance, so the values at this wavelength are only rough.", "Sunlight (AM1.5G) offers 15.4 mA/cm² above the band gap of 1.96 eV, of which a film 500 nm thick on a mirror, with no reflection at its front, absorbs 2.5. With only the radiative loss of a perfect absorber with that gap, a film's efficiency would be 3.8%. That is as uncertain as the absorption near the edge.", "At photon energies where a polarisation has a negative ε₁ and an ε₂ under 0.05, it reflects light and hardly absorbs it, so its k counts as zero in the absorption, the onsets and the efficiency. That holds for a uniform film, and for these smeared lines, which have no far tails. Lines with tails could absorb much of that light, and so could a film of very fine grains, unless all three ε₁ are negative. Counting that k would raise the efficiency from 3.8 to 5.3%. Part of the solar current comes from photon energies at which a polarisation has a negative ε₁, and a flat face would reflect over 90% of its light. Leaving those k out would lower the efficiency from 3.8 to 3.0%.", "The shift exceeds the gap that it corrects, so the strength of the absorption near the edge is uncertain. Where that absorption is strong, the index is uncertain too, even at long wavelengths. In a magnet one shift for all transitions is crude, and those within an ion's own shell, which colour many such crystals, are missing.", "HSE06 can hold up moments and open a false gap in a compound of a 4d or 5d metal that is really a metal, as many ruthenates and molybdates are.", "The remaining notes are on the crystal's structure and ground state.", "The magnetic order is undecided, since the lowest states are too close to rank with confidence.", "Without a U, the gap in r²SCAN of a compound with moments on an open d shell can be several times too narrow.", "The ground state leaves out spin–orbit coupling, which is strong on Ru, and can change or remove the moments, and with them the order and any gap."]}, "run_times": {"this_property": ["HSE06 single point with band energies (70 atoms, 8 k-points, bands at 4 k-points, spin-polarised): 2.0 min on 32 vCPUs (AMD EPYC).", "PBEsol+U single point (70 atoms, 4 k-points, spin-polarised): 46 s on 4 vCPUs (Intel Xeon).", "PBEsol+U single point (70 atoms, 4 k-points, spin-polarised): 35 s on 16 vCPUs (Intel Xeon).", "PBEsol+U search for the lowest filling of the orbitals (70 atoms, 4 k-points, spin-polarised, light settings): 15 min on 16 vCPUs (Intel Xeon).", "HSE06 single point with band energies (70 atoms, 8 k-points, bands at 4 k-points, spin-polarised): 32 min on 32 vCPUs (Intel Xeon).", "r²SCAN single point with independent-particle optics (70 atoms, 54 k-points, 419 bands, k·p interpolation between the k-points, spin-polarised): 3.1 min on 16 vCPUs (AMD EPYC).", "r²SCAN single point with independent-particle optics (70 atoms, 54 k-points, 1 k-point for the optics, 107 empty bands, spin-polarised): 3.2 min on 16 vCPUs (AMD EPYC).", "Together these used 24 vCPU-hours.", "Of these, the runs added for an absorption spectrum (methods run: r²SCAN) used 1.7 vCPU-hours.", "A calculation may also rest on runs that weren't added for it."]}}